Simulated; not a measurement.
{"formula": "BN", "crystal": "cubic BN", "space_group": "F-43m", "property": "how much a point defect lowers the lattice thermal conductivity", "of": {"defect": "Ni on B's site", "site": "4a (0, 0, 0)", "charge": -1, "unpaired_electrons": 2, "masses_amu": {"Ni": 58.7, "B": 10.8}, "1e20_per_cm3_as_percent_of_the_atoms": 0.059}, "method": {"programs": "VASP 6.6.1, with our own scripts for the relaxations and force constants", "steps": ["The defect's spin and starting structure were taken from a separate search of ours in VASP, among several structures. By that search's energies in r²SCAN, set against HSE06's band edges, this is its stable charge for Fermi levels from 3.15 to 5.16 eV above the valence-band top, in a gap of 5.79 eV.", "The aim was to relax it in r²SCAN in supercells of 64 and 216 sites, and in HSE06 and PBEsol in 64, in a uniform background charge, and to take its force constants from moving the nearby atoms by ±0.02 Å, for its scattering of phonons. The runs have a cutoff of 420 eV and one k-point, away from Γ, but for r²SCAN's relaxation in the small supercell, which has 4 symmetric ones."], "sites_in_the_supercells": {"small": 64, "large": 216}}, "no_result": "Its force constants in r²SCAN, in the small supercell, leave one distortion unstable, but relaxing along that gained under 1 meV. So either its well is too flat for these force constants to resolve, or the single k-point has softened it, and no harmonic scattering rates can be given.", "structure": {"host": {"cell_in_Å": {"r²SCAN": {"a": 3.613}, "HSE06": {"a": 3.597}, "PBEsol": {"a": 3.607}}, "sites_in_r²SCAN": [["B", "4a", 0.0, 0.0, 0.0], ["N", "4c", 0.25, 0.25, 0.25]], "starting_structure": "a measured one from the Crystallography Open Database"}}, "notes": ["VASP prints its BRMIX warning once in a charged cell's first, rough run, since that starts from neutral atoms' density. That one is harmless."], "run_times": ["r²SCAN relaxation in VASP, 3 runs (64 atoms): 278 to 1,098 s each on 32 vCPUs (AMD EPYC, Intel Xeon).", "r²SCAN relaxation in VASP, 2 runs (64 atoms): 193 to 196 s each on 16 vCPUs (AMD EPYC, Intel Xeon).", "r²SCAN force constants in VASP (64 atoms): 4,539 s on 16 vCPUs (Intel Xeon).", "the change in the force constants, and the supercell's stability: 2 s on 4 vCPUs (AMD EPYC)."]}